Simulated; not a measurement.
{"formula": "Tl2AcOs3O12", "space_group": "R-3m", "property": "relaxed structure and formation energy", "method": {"name": "r²SCAN", "program": "our DFT code", "known_error": "On oxides and halides in our tests, it missed measured formation enthalpies by 0.07 eV per atom and volumes by 1% on average."}, "notes": ["A learned potential took the relaxation's first steps, and DFT finished it. No distortion of lower symmetry was looked for, except any that an order of spins or orbitals brings, so the crystal may be unstable against one.", "The values with spin–orbit coupling rest on a further run, with no atom moved. All the others leave it out. In our tests on six compounds, our DFT code and VASP differed by 0.01 eV per atom on average in the coupling's effect on the formation energy.", "The hull is built from a list of measured and predicted phases of these elements, in the same method. Most of those were relaxed by a learned potential and then loosely by DFT, which in a few left the potential's cell as it was.", "In our tests the cohesive energies of 22 transition metals missed by 0.4 eV per atom on average, and a compound carries its elements' errors in proportion.", "Without spin–orbit coupling, which lowers free atoms of Tl, Pb, Bi and Po, the cohesive energy is too high.", "The states at the Fermi level are averaged over about 0.1 eV.", "A label such as O1 counts that element's sites, in the structure's order.", "The formation energy is relative to hcp Tl, fcc Ac, hcp Os and O₂ molecules.", "Our list of phases has no other structure of this formula, so none was compared.", "Actinium has no stable isotope, so this crystal is radioactive."], "values": {"formation_energy_eV_per_atom": -1.42, "energy_above_hull_meV_per_atom": 61, "cohesive_energy_eV_per_atom": 5.09, "band_gap_eV": 0.0, "states_at_fermi_level_per_eV_per_atom": 0.33, "unenhanced_sommerfeld_coefficient_mJ_per_K2_per_mol_of_atoms": 0.77, "density_g_per_cm3": 9.11, "volume_Å3_per_atom": 14.16, "magnetic_order": "none", "formation_energy_with_spin_orbit_eV_per_atom": -1.408, "band_gap_with_spin_orbit_eV": 0.0, "states_at_fermi_level_with_spin_orbit_per_eV_per_atom": 0.38, "dimensions_of_bonding": 3, "is_polar": false, "nearest_neighbours_Å": {"Os–O": 1.78, "Tl–O": 2.68, "Ac–O": 2.7}, "neighbours": {"Tl": "6 O (3 at 2.68 and 3 at 2.90 Å) and 1 Tl at 3.26 Å [3 more O at 3.35 Å]", "Ac": "12 O (6 at 2.70 and 6 at 2.79 Å) [distorted AcO₁₂ icosahedron]", "Os": "6 O (2 at 1.78 and 4 at 1.97 Å) [OsO₆ octahedron, uneven bonds, angles 86 to 94°]", "O1": "2 Os at 1.97 Å (139° apart), 1 Ac at 2.79 Å and 1 Tl at 2.90 Å", "O2": "1 Os at 1.78 Å, 1 Tl at 2.68 Å and 1 Ac at 2.70 Å"}, "shortest_distances_of_other_pairs_Å": {"Ac–Os": 3.44, "Os–Os": 3.69}, "lowest_mixture_of_other_formulas": [{"formula": "TlOs2O6", "space_group": "R-3m", "share_of_atoms": 0.333, "formation_energy_eV_per_atom": -1.128, "structure_is_by_analogy": true}, {"formula": "Tl2OsO5", "space_group": "P6_3/m", "share_of_atoms": 0.296, "formation_energy_eV_per_atom": -1.019, "structure_is_by_analogy": true}, {"formula": "Ac3Os2O10", "space_group": "C2/m", "share_of_atoms": 0.278, "formation_energy_eV_per_atom": -2.552, "structure_is_by_analogy": true}, {"formula": "OsO4", "space_group": "C2/c", "share_of_atoms": 0.093, "formation_energy_eV_per_atom": -1.023, "structure_is_from": "the Materials Project"}], "energy_above_that_mixture_meV_per_atom": 61}, "structure": {"cell": {"a": 7.375, "c": 16.234}, "sites": [["Tl", "6c", 0, 0, 0.3996], ["Ac", "3a", 0, 0, 0], ["Os", "9d", 0.5, 0, 0.5], ["O", "18h", 0.1264, 0.8736, 0.1405], ["O", "18h", 0.1362, 0.8638, 0.7263]], "relaxed_in": "r²SCAN", "before_relaxation": {"source": "a calculated one from the Alexandria database", "space_group": "R-3m", "cell": {"a": 7.477, "c": 16.366}, "sites": [["Tl", "6c", 0, 0, 0.3963], ["Ac", "3a", 0, 0, 0], ["Os", "9d", 0.5, 0, 0.5], ["O", "18h", 0.1255, 0.8745, 0.1447], ["O", "18h", 0.1413, 0.8587, 0.7239]]}}, "notes_on_the_results": {"notes": ["Through its 6 O, Tl shares edges with 3 Ac, and corners with 9 Os. Through its 12 O, Ac shares faces with 6 Os, and edges with 6 Tl. Through its 6 O, Os shares faces with 2 Ac, and corners with 6 Tl and 4 Os (Os–O–Os 139°).", "No lower state came from starting with parallel or opposed spins."]}, "run_times": {"relaxation_and_ground_state": ["The learned potential PET-MAD, first guess at the structure, which DFT may not use (18 atoms): 9 s on 4 vCPUs (Intel Xeon).", "Our DFT code, r²SCAN single point, 6 runs (18 atoms): from 7 s (5×5×5 k-mesh, light settings) to 32 s (5×5×5 k-mesh, spin-polarised, light settings) on 4 vCPUs (AMD EPYC), summing to 1.9 min.", "Our DFT code, r²SCAN single point, 5 runs (spin-polarised, light settings): from 54 s to 3.7 min (both of those: 36 atoms, 64 k-points) on 16 vCPUs, summing to 7.8 min.", "Our DFT code, r²SCAN relaxation, 2 runs (18 atoms): 56 s (7×7×7 k-mesh, 5 steps) and 65 s (175 k-points, 10 steps) on 16 vCPUs (Intel Xeon).", "Our DFT code, r²SCAN single point with band energies (18 atoms, 243 k-points, bands at 111 k-points): 21 s on 16 vCPUs (Intel Xeon).", "Our DFT code, r²SCAN single point with density of states (18 atoms, 80 k-points, 640-point k-mesh for the density of states): 15 s on 16 vCPUs (Intel Xeon).", "Our DFT code, r²SCAN+SOC single point with density of states (18 atoms, 80 k-points, 640-point k-mesh for the density of states): 2.6 min on 16 vCPUs (Intel Xeon).", "Together these used 3.6 vCPU-hours."]}}